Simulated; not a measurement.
{"formula": "MgAgAuGa", "space_group": "F-43m", "property": "Mössbauer parameters", "of": {"nucleus": "197Au"}, "method": {"name": "r²SCAN", "program": "dft", "known_error": "In our tests on ten salts, and no alloy, its splittings missed the measured ones by 0.4 mm/s on average, and by as much where they were small."}, "notes": ["The parameters are for atoms at rest. They are calculated with harder PAW data than usual. Velocities are for the γ ray of 77.3 keV.", "The line was fitted to shifts from −1.47 to +2.45 mm/s, so one outside that range may be further off.", "The values leave out spin–orbit coupling."], "values": {"sites": {"Au": {"isomer_shift_mm_per_s": null, "quadrupole_splitting_mm_per_s": 0}}}, "structure": {"cell": {"a": 6.465}, "sites": [["Mg", "4a", 0, 0, 0], ["Ag", "4c", 0.25, 0.25, 0.25], ["Au", "4d", 0.75, 0.75, 0.75], ["Ga", "4b", 0.5, 0.5, 0.5]], "relaxed_in": "r²SCAN", "starting_structure": "a calculated one from the Alexandria database"}, "ground_state": {"method": "r²SCAN", "program": "dft", "energy_above_hull_meV_per_atom": 65, "magnetic_order": "none"}, "notes_on_the_results": {"notes": ["At Au the isomer shift comes out as +3.48 mm/s.", "By Löwdin's projections, Au's d orbitals hold 9.71 electrons. These counts move charge from anions to cations, so they compare only between sites with like neighbours, and to about 0.03 electron.", "The isomer shift is against a source in Pt, from the density at the nucleus by a straight line that is fitted to the measured shifts of 12 sites. It misses those by nearly a fifth of their range, so the shift isn't given as a value."]}, "run_times": {"this_property": ["r²SCAN single point with electric field gradients, 2 runs (4 atoms, 800 eV cutoff): 40 s (18×18×18 k-mesh) and 67 s (25×25×25 k-mesh) on 4 vCPUs (AMD EPYC).", "r²SCAN single point (4 atoms, 15×15×15 k-mesh): 16 s on 4 vCPUs (AMD EPYC).", "Together these used 8.2 vCPU-minutes."]}}